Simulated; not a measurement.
{"formula": "TiCu2", "space_group": "Cmcm", "property": "pair of antisites", "of": {"defect": "Cu and Ti on each other's sites", "charge": 0}, "method": {"name": "r²SCAN supercell, relaxed in a fixed cell", "program": "dft", "known_error": "It wasn't checked against measurement; in seven tests a larger cell changed it by up to 0.34 eV, and may change it by more where the two atoms aren't neighbours or leave their sites."}, "notes": ["Two nearby atoms of unlike elements, from among Cu and Ti, were exchanged in an antiferromagnetic supercell of 72 atoms that repeats every 10.0 Å, and all atoms were relaxed in the fixed cell.", "The remaining notes are on the crystal's structure and ground state.", "r²SCAN can give a metal moments that are too large, or that the real one lacks, and can choose the wrong order."], "structure": {"cell": {"a": 7.958, "b": 4.523, "c": 4.374}, "sites": [["Ti", "4c", 0, 0.2044, 0.25], ["Cu", "8g", 0.1733, 0.6871, 0.25]], "relaxed_in": "r²SCAN", "starting_structure": "a calculated one from the Materials Project"}, "values": {"energy_to_exchange_two_nearby_atoms_eV": 1.4}, "ground_state": {"method": "r²SCAN", "program": "dft", "energy_above_hull_meV_per_atom": 0, "magnetic_order": "antiferromagnetic"}, "notes_on_the_results": {"notes": ["The cheapest pair is Cu–Ti (2.60 Å), whose exchange takes 1.40 eV.", "The mean distance to the atoms that were nearest to each site goes from 2.64 to 2.70 Å with Ti on Cu's site (4 Ti and 8 Cu, which end at 2.56 to 2.90 Å) and from 2.67 to 2.64 Å with Cu on Ti's site (3 Ti and 9 Cu, which end at 2.49 to 2.77 Å).", "The exchanged atoms' moments: Ti +1.0 μB, against −0.6 on its own site. Each is counted in a sphere whose size follows the atom's shortest bond, so part of a change can come from that. It has a net moment of 3.54 μB.", "A learned potential (PET-OMat) gave DFT its first guesses, and found no other low minimum by pushing the atoms around this pair, leaving aside any in which it goes back. Also relaxed: Cu–Ti (2.58 Å), 0.06 eV higher; Cu–Ti (2.63 Å), 0.20 eV higher; Cu–Ti (2.72 Å), 0.24 eV higher. Part of that comparison is only on the relaxation's coarser k-points."]}, "run_times": {"this_property": ["The learned potential PET-OMat, relaxations of a supercell with an antisite pair (72 atoms, 4 defect positions): 27 s on 16 vCPUs (AMD EPYC).", "r²SCAN relaxation in a fixed cell, 8 runs (72 atoms, 18 k-points, spin-polarised, 4 steps): 3.3 to 5.2 min each on 16 vCPUs (AMD EPYC), summing to 35 min.", "r²SCAN single point, 13 runs (spin-polarised): from 2.2 min (12 atoms, 960 k-points) to 3.8 min (72 atoms, 18 k-points) on 16 vCPUs (AMD EPYC), summing to 40 min.", "r²SCAN single point (12 atoms, 108 k-points, spin-polarised): 12 s on 4 vCPUs (AMD EPYC).", "r²SCAN single point, 2 runs (72 atoms, 160 k-points, spin-polarised): 16 to 19 min each on 32 vCPUs (Intel Xeon).", "Together these used 39 vCPU-hours.", "Its runs, timed or not, include those on the perfect crystal."]}}